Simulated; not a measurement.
{"formula": "TmPO4", "space_group": "I4_1/amd", "property": "relaxed structure and ground state", "method": {"name": "MS2", "program": "VASP 6.6.1", "in_general": "The crystal is relaxed with density functional theory in VASP, a plane-wave PAW code, using MS2, a meta-GGA functional, with spin. DFT starts from a learned potential's guess (PET-MAD or PET-OMat) where that lies near the starting structure, and from the starting structure too where the guess goes far. A few collinear magnetic orders are tried wherever a moment survives, and the relaxation keeps the starting symmetry unless such an order lowers it. All this is at 0 K, for perfectly ordered crystals, without zero-point energy, spin–orbit coupling, a Hubbard U or long-range dispersion forces. VASP gives the energies, forces and stresses, and our own optimiser moves the atoms and the cell, with the stress corrected for the finite cutoff. In our tests, runs on one structure settled in states up to 0.17 eV per atom apart, and volumes were up to 8% too small.", "caveats": ["Tm's empty 4f level may really lie below the conduction band, and narrow the gap.", "Holding 4f in the core can leave false steps in formation energy against La and Lu, which keep it in the valence. We haven't measured them in MS2. A frozen 4f shell overstates the lanthanides' contraction. In our r²SCAN tests against measured cells, insulators' volumes were typically 2% too large with Pr or Nd and 1 to 2% too small with Dy to Tm, against 0.5% too large with Y, La or Lu.", "Our PAW files hold the 4f electrons of Tm in the core, as those of a trivalent ion, so its 4f moments and levels are left out unless a method treats that shell by name."]}, "notes": ["Tm is calculated as trivalent, with its 4f electrons held in the core, so their moment and levels are left out.", "Holding 4f in the core can leave false steps in formation energy against La and Lu, which keep it in the valence. We haven't measured them in MS2. A frozen 4f shell overstates the lanthanides' contraction. In our r²SCAN tests against measured cells, insulators' volumes were typically 2% too large with Pr or Nd and 1 to 2% too small with Dy to Tm, against 0.5% too large with Y, La or Lu. Tm's empty 4f level may really lie below the conduction band, and narrow the gap."], "structure": {"origin_choice": 2, "cell": {"a": 6.797, "c": 5.927}, "sites": [["Tm", "4a", 0, 0.75, 0.125], ["P", "4b", 0, 0.25, 0.375], ["O", "16h", 0, 0.0735, 0.2122]], "relaxed_in": "MS2", "starting_structure": "a measured one from the Crystallography Open Database", "before_relaxation": {"space_group": "I4_1/amd", "origin_choice": 2, "cell": {"a": 6.829, "c": 5.98}, "sites": [["Tm", "4a", 0, 0.75, 0.125], ["P", "4b", 0, 0.25, 0.375], ["O", "16h", 0, 0.072, 0.213]]}}, "values": {"volume_Å3_per_atom": 11.41, "density_g_per_cm3": 6.4, "formation_energy_eV_per_atom": -3.134, "band_gap_eV": 6.67, "least_direct_gap_eV": 6.67, "magnetic_order_without_4f_moments": "none"}, "measured": ["Measured at an unlisted temperature: a = 6.829 Å and c = 5.980 Å (Ni et al., American Mineralogist 80, 21, 1995; COD 9001659). The relaxed volume is 1.8% smaller. In the measured cell, the relaxed fractional coordinates put every atom within 0.02 Å of its measured place."], "notes_on_the_results": {"notes": ["Relaxed TmPO₄: space group I4_1/amd, 12 atoms in the primitive cell, 11.41 Å³ per atom, 6.40 g/cm³", "Neighbours: Tm has 8 O (4 at 2.26 and 4 at 2.33 Å) [distorted TmO₈ triangular dodecahedron]. P has 4 O at 1.54 Å. O has 1 P at 1.54 Å and 2 Tm at 2.26 and 2.33 Å. The shortest Tm–Tm distance is 3.71 Å.", "Formation energy: −3.134 eV per atom, from hcp Tm (space group P6_3/mmc), black P (space group Cmce; measured enthalpies usually start from red P or else from white P, which lies higher) and O₂ molecules.", "Magnetism: no moments survive from a start with parallel spins. Tm's 4f moment is left out, since its 4f electrons are held in the core.", "Band gap (MS2): 6.67 eV, direct, at Γ."]}, "run_times": {"this_calculation": ["VASP, MS2 single point, 2 runs (12 atoms): 94 s (32 k-points, spin-polarised, light settings) and 1.8 min (144 k-points) on 4 vCPUs (AMD EPYC).", "The learned potential PET-OMat, finite-difference Hessian to precondition DFT's relaxation (12 atoms): 10 s on 4 vCPUs (Intel Xeon).", "VASP, MS2 relaxation (12 atoms, 32 k-points, 3 steps): 3.3 min on 4 vCPUs (AMD EPYC).", "VASP, MS2 single point with band energies (12 atoms, 4×4×4 k-mesh, bands at 53 k-points): 4.8 min on 4 vCPUs (AMD EPYC).", "Together these used 47 vCPU-minutes."]}}